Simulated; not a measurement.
{"formula": "LaBi3Te6", "space_group": "P2_1/m", "property": "spin–orbit splittings at the band edges", "method": {"name": "r²SCAN with spin–orbit coupling", "program": "dft", "known_error": "In our tests on 11 semiconductors with no atom heavier than tellurium, r²SCAN's split-off energies were typically 5% under the measured ones (in Carrier and Wei, arXiv:cond-mat/0403409), while its gaps are usually too narrow, and its spin splittings have had only one test against measurement (Sakano et al., arXiv:1205.3005)."}, "notes": ["The bands, and so the gap, were made self-consistent with spin–orbit coupling, with no atom moved.", "The crystal has an inversion, which with time reversal keeps every level twofold, so no band's spins are split.", "Coordinates of k are in the reciprocal axes of the conventional cell.", "The remaining notes are on the crystal's structure and ground state.", "The ground state's band edges weren't searched for again with spin–orbit coupling, so its gap with that may be too wide. The ground state's two gaps alone don't show whether spin–orbit coupling has inverted the bands.", "Without spin–orbit coupling, the gap in r²SCAN+rVV10 of a compound of Pb, Bi or Po can be far wider than the real one, as it is in PbTe and Bi₂Te₃.", "With spin–orbit coupling a gap in r²SCAN+rVV10 is usually too narrow, unless the bands are inverted, so it needn't be nearer the real one than the gap without."], "caution": "Some of these results are doubtful; see the notes after them.", "structure": {"cell": {"a": 13.141, "b": 4.403, "c": 13.132, "beta": 110.34}, "sites": [["La", "2e", 0.1959, 0.25, 0.0437], ["Bi", "2e", 0.3423, 0.25, 0.4501], ["Bi", "2e", 0.6028, 0.25, 0.1483], ["Bi", "2e", 0.9598, 0.25, 0.6953], ["Te", "2e", 0.1217, 0.25, 0.4759], ["Te", "2e", 0.2342, 0.25, 0.8005], ["Te", "2e", 0.5626, 0.25, 0.3862], ["Te", "2e", 0.6011, 0.25, 0.9201], ["Te", "2e", 0.7577, 0.25, 0.7478], ["Te", "2e", 0.9721, 0.25, 0.1081]], "relaxed_in": "r²SCAN+rVV10", "starting_structure": "a calculated one from the Alexandria database"}, "values": {"r²SCAN_gap_without_the_coupling_eV": 0.91, "r²SCAN_gap_with_the_coupling_eV": 0.12, "valence_top_at": "zone-boundary point k = (0, 0, 0.5)", "conduction_bottom_at": "zone-boundary point k = (0.5, 0, 0)", "valence_spin_splitting_meV": 0, "valence_spin_splitting_coefficient_α_eV_Å": 0, "conduction_spin_splitting_meV": 0, "conduction_spin_splitting_coefficient_α_eV_Å": 0}, "ground_state": {"method": "r²SCAN+rVV10", "program": "dft", "energy_above_hull_meV_per_atom": 27, "magnetic_order": "none"}, "notes_on_the_results": {"notes": ["In so narrow a gap the coupling may have inverted the bands, which this calculation doesn't check.", "Without the coupling, neither edge is a threefold level that lies clear of the other bands, so no split-off energy is given."]}, "run_times": {"this_property": ["r²SCAN single point (20 atoms, 18 k-points): 17 s on 4 vCPUs (AMD EPYC).", "r²SCAN single point (20 atoms, 56 k-points): 16 s on 16 vCPUs (AMD EPYC).", "r²SCAN single point with band energies, 3 runs (20 atoms, 18 k-points): from 23 s (bands at 37 k-points) to 28 s (bands at 45 k-points) on 16 vCPUs (AMD EPYC), summing to 77 s.", "r²SCAN+SOC single point with band energies (20 atoms, 18 k-points, with a search for the band edges over many further k-points): 52 s on 16 vCPUs (AMD EPYC).", "Together these used 40 vCPU-minutes."]}}